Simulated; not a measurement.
{"formula": "CoV2O6", "space_group": "C2/m", "property": "dielectric response", "method": {"name": "PBEsol+U (U = 3.32 eV on Co and 2.4 eV on V) perturbation theory, at 0 K, in its magnetic order", "program": "dft", "known_error": "In our tests of PBEsol on magnetic insulators, nearly all with a U, the electronic permittivity was typically 17% above the measured one (17 crystals, whose mean errors ran from 5 to 40%), and the static one typically 15% off, mostly too high, and at worst by about 43% (19, many measured at room temperature)."}, "notes": ["The indices and the reflectance, at normal incidence, hold well below the gap and above the vibrations, and the polarisability is by Clausius and Mossotti's relation. A single permittivity is a mean over directions, and the single index and the reflectance follow from the mean electronic permittivity. The principal indices are listed lowest first, and the birefringence is their spread.", "Tensors have x along a and y in the plane of a and b, and a Born tensor is that of the atom at its site's listed position, with a row for each direction of the field. An element's sites are numbered in the structure's order.", "The listed frequencies are harmonic, at Γ and transverse, with each degenerate set given once. Stability away from Γ wasn't calculated.", "The remaining notes are on the crystal's structure and ground state.", "In our tests on oxides, the gap in r²SCAN with a U missed measured ones by 0.5 eV on average, and was about as often too wide as too narrow.", "r²SCAN+U can choose the wrong magnetic order, or give one to a crystal that really has none."], "caution": "Some of these results are doubtful; see the notes after them.", "structure": {"cell": {"a": 9.269, "b": 3.464, "c": 6.7, "beta": 110.84}, "sites": [["Co", "2a", 0, 0, 0], ["V", "4i", 0.1973, 0, 0.6609], ["O", "4i", 0.0408, 0, 0.7285], ["O", "4i", 0.3066, 0, 0.4343], ["O", "4i", 0.35, 0, 0.888]], "relaxed_in": "r²SCAN+U (U = 2.3 eV on Co and 1 eV on V)", "starting_structure": "a calculated one from the Materials Project"}, "values": {"static_permittivity": 17.0, "electronic_permittivity": 6.43, "ionic_permittivity": 10.5, "refractive_index": 2.54, "principal_refractive_indices": [2.386, 2.589, 2.627], "birefringence": 0.241, "reflectance_below_the_gap": 0.189, "electronic_polarisability_Å3_per_formula_unit": 15.1, "static_permittivity_tensor": [[19.4, 0, 3.1], [0, 20.2, 0], [3.1, 0, 11.4]], "electronic_permittivity_tensor": [[6.89, 0, -0.13], [0, 6.7, 0], [-0.13, 0, 5.71]], "born_charges_e": [{"site": "Co", "mean": 2.6, "tensor": [[2.89, 0, -0.65], [0, 2.2, 0], [0.42, 0, 2.72]]}, {"site": "V", "mean": 5.25, "tensor": [[5.38, 0, 0.87], [0, 6.5, 0], [-0.11, 0, 3.89]]}, {"site": "O1", "mean": -1.95, "tensor": [[-3.58, 0, 0.47], [0, -0.86, 0], [0.45, 0, -1.41]]}, {"site": "O2", "mean": -2.75, "tensor": [[-1.34, 0, 0.48], [0, -5.46, 0], [0.73, 0, -1.45]]}, {"site": "O3", "mean": -1.85, "tensor": [[-1.9, 0, -1.49], [0, -1.27, 0], [-1.28, 0, -2.38]]}], "infrared_active_frequencies_cm-1": [138, 157, 195, 279, 298, 307, 350, 377, 518, 537, 785, 845], "permittivity_that_each_adds": [0.06, 3.08, 0.75, 0.16, 1.04, 0.58, 0.23, 0.27, 0.4, 2.82, 0.85, 0.31], "other_optical_frequencies_cm-1": [154, 172, 214, 261, 282, 296, 340, 428, 506, 728, 802, 898], "highest_polar_longitudinal_frequency_cm-1": 941}, "ground_state": {"method": "r²SCAN+U", "program": "dft", "energy_above_hull_meV_per_atom": 0, "magnetic_order": "antiferromagnetic", "kind_of_order_is_decided_in_this_method": false}, "notes_on_the_results": {"notes": ["Perturbation theory here doesn't take r²SCAN+U with spin, so the crystal was relaxed again in PBEsol+U, with a U of 3.32 eV on Co and 2.4 eV on V. These results are for that crystal, and the structure that is given is the one from which it began. The new cell is 2.3% smaller, and its gap on the k-mesh is 2.10 eV.", "Of the 10.5 that the ions add to the mean permittivity, 3.08 comes from the vibration at 157 cm⁻¹ (kinetic energy 70% Co and 25% O), 2.82 from that at 537 cm⁻¹ (84% O and 16% V) and 1.04 from that at 298 cm⁻¹ (83% O and 13% V). The polar vibrations' mean frequency, weighted by what each adds and taken over inverse squares, is 241 cm⁻¹.", "The lowest optical vibration's kinetic energy is 72% Co and 22% V, and the highest one's 83% O and 17% V.", "The structure's symmetry forbids piezoelectricity.", "The remaining notes are on the crystal's structure and ground state.", "The magnetic order is undecided, since the lowest states are too close to rank with confidence.", "The gap depends on the order: in r²SCAN+U and on the same k-points, another state, with a net moment of 3.0 μB per formula unit, has a gap that is 0.09 eV narrower."]}, "run_times": {"this_property": ["PBEsol+U single point, 4 runs (18 atoms, spin-polarised): from 8 s (36 k-points, light settings) to 59 s (54 k-points) on 4 vCPUs, summing to 1.9 min.", "PBEsol+U single point (18 atoms, 225 k-points, spin-polarised): 32 s on 16 vCPUs (Intel Xeon).", "PBEsol+U search for the lowest filling of the orbitals, 2 runs (18 atoms, 15 k-points, spin-polarised, light settings): 7 to 35 s each on 4 vCPUs (AMD EPYC).", "PBEsol+U relaxation (18 atoms, 54 k-points, spin-polarised, 12 steps): 92 s on 16 vCPUs (AMD EPYC).", "PBEsol+U single point with band energies, 2 runs (18 atoms, 225 k-points, spin-polarised): 16 s (bands at 104 k-points) and 22 s (bands at 54 k-points) on 16 vCPUs (AMD EPYC).", "PBEsol+U DFPT Γ-point phonons, permittivity and Born charges with their ground state (18 atoms, 96 k-points, 192-point k-mesh for the field's response in a reduced basis, spin-polarised): 26 min on 16 vCPUs (AMD EPYC).", "Together these used 7.8 vCPU-hours."]}}